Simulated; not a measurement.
{"formula": "La2PdPt3Ga4", "space_group": "P-4m2", "property": "electric field gradients and quadrupole couplings", "method": {"name": "r²SCAN", "program": "our DFT code", "known_error": "These runs use's own PAW data, which differ from the ground state's."}, "notes": ["The gradients are for atoms at rest. Vzz is the tensor's principal value of largest size. A coupling is the size of eQVzz/h, for the isotope's tabulated quadrupole moment Q (Stone, IAEA, INDC(NDS)-0833, 2021). A site's number counts its element's sites in the structure's order.", "Spin–orbit coupling is left out, which can move the gradients at and beside Pt. In our tests it moved some heavy elements' by next to nothing, and Bi's in Bi₂Se₃ by over half."], "caution": "Some of these results are doubtful; see the notes after them.", "structure": {"cell": {"a": 4.384, "c": 10.168}, "sites": [["La", "2g", 0, 0.5, 0.2536], ["Pd", "1a", 0, 0, 0], ["Pt", "1b", 0.5, 0.5, 0], ["Pt", "2g", 0, 0.5, 0.6304], ["Ga", "1c", 0.5, 0.5, 0.5], ["Ga", "1d", 0, 0, 0.5], ["Ga", "2g", 0, 0.5, 0.8754]], "relaxed_in": "r²SCAN", "starting_structure": "a calculated one from the Alexandria database"}, "values": {"sites": {"La": {"Vzz_1e21_V_per_m2": 4.69, "asymmetry": 0.6, "isotope": "139La", "quadrupole_coupling_size_MHz": 23.3, "highest_NQR_line_MHz": 4.81}, "Pd": {"Vzz_1e21_V_per_m2": 9.19, "asymmetry": 0.0, "isotope": "105Pd", "quadrupole_coupling_size_MHz": 147, "highest_NQR_line_MHz": 44.0}, "Pt1": {"Vzz_1e21_V_per_m2": 9.62, "asymmetry": 0.0, "Vzz_axis": "along c"}, "Pt2": {"Vzz_1e21_V_per_m2": -2.3, "asymmetry": 0.0, "Vzz_axis": "along c (towards a neighbouring Ga)"}, "Ga1": {"Vzz_1e21_V_per_m2": -2.23, "asymmetry": 0.0, "isotope": "69Ga", "quadrupole_coupling_size_MHz": 9.22, "highest_NQR_line_MHz": 4.61}, "Ga2": {"Vzz_1e21_V_per_m2": -2.01, "asymmetry": 0.0, "isotope": "69Ga", "quadrupole_coupling_size_MHz": 8.33, "highest_NQR_line_MHz": 4.16}, "Ga3": {"Vzz_1e21_V_per_m2": 3.72, "asymmetry": 0.96, "isotope": "69Ga", "quadrupole_coupling_size_MHz": 15.4, "highest_NQR_line_MHz": 8.81}}}, "ground_state": {"method": "r²SCAN", "program": "our DFT code", "energy_above_hull_meV_per_atom": 0, "magnetic_order": "none"}, "notes_on_the_results": {"notes": ["At Pt1, a coarser mesh of k-points changes the gradient by 5%.", "At Pt2, a coarser mesh of k-points changes the gradient by 15%.", "By Löwdin's projections in our DFT code, Pt1's d orbitals hold 9.00 electrons, and dxy + dx²−y² − (dxz + dyz)/2 − dz² is −0.08, with z along the axis of Vzz; Pt2's d orbitals hold 8.98 electrons, and dxy + dx²−y² − (dxz + dyz)/2 − dz² is −0.03, with z along the axis of Vzz. These counts move charge from anions to cations, so they compare only between sites with like neighbours, and to about 0.03 electron. A positive imbalance makes Vzz more positive, but uneven p orbitals, which aren't counted, often outweigh it.", "The gradient at Pd, Pt1 and Pt2 is what is left of large parts that cancel. In our repeats of gradients over 0.3 × 10²¹ V/m² that passed our other checks, our DFT code's and VASP's sizes differed by over a quarter at 3 of 36 sites of Pd.", "At La, Pd, Ga1, Ga2 and Ga3, a coarser mesh of k-points may change the gradient by up to a quarter, or by 0.04 × 10²¹ V/m² where it is small.", "We haven't compared a gradient at Pt1 and Pt2 with measurement, so the known error doesn't cover it.", "Where the asymmetry is near 1, Vzz's sign and axis say little."]}, "run_times": {"this_property": ["Our DFT code, r²SCAN single point with electric field gradients (10 atoms, 2,028 k-points): 3.7 min on 4 vCPUs (Intel Xeon).", "Our DFT code, r²SCAN single point with electric field gradients on a coarser k-mesh as a check (10 atoms, 968 k-points): 63 s on 4 vCPUs (Intel Xeon).", "Our DFT code, r²SCAN single point (10 atoms, 432 k-points): 50 s on 4 vCPUs (AMD EPYC).", "Together these used 22 vCPU-minutes."]}}